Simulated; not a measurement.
{"formula": "GaTe", "space_group": "C2/m", "property": "the optical frequencies, with the atoms that move in each", "method": {"name": "lattice dynamics at Γ, starting from the crystal as relaxed in PBE+D3", "program": "our DFT code", "run_in": "PBE+D3", "as_run": ["Our DFT code calculated the vibrations at Γ by perturbation theory in PBE+D3, for the relaxed crystal."], "in_general": "The harmonic frequencies at the zone centre of the primitive cell are calculated in the ground state's own method and magnetic order, for a metal or an insulator. They leave out the longitudinal shift, anharmonicity and the rest of the zone, so they can't show that a crystal is stable. Against 15 or more crystals' measurements, r²SCAN's and HSE06's highest frequency was typically 2 or 3% off, more if soft. Our DFT code gives the force constants, or VASP the forces on displaced atoms, from which our own scripts take them. The scripts impose the crystal's symmetry and the acoustic sum rule, and find the modes."}, "notes": ["Our DFT code calculated the vibrations at Γ by perturbation theory in PBE+D3, for the relaxed crystal."], "structure": {"cell": {"a": 17.157, "b": 4.102, "c": 10.368, "beta": 102.96}, "sites": [["Ga", "4i", 0.0636, 0, 0.0824], ["Ga", "4i", 0.2576, 0, 0.7013], ["Ga", "4i", 0.3635, 0, 0.5792], ["Te", "4i", 0.0381, 0, 0.3303], ["Te", "4i", 0.3447, 0, 0.3177], ["Te", "4i", 0.3413, 0, 0.9523]], "relaxed_in": "PBE+D3", "starting_structure": "a measured one from the Crystallography Open Database"}, "values": {"lowest_optical_vibration_at_Γ_in_cm⁻¹": 39, "highest_vibration_at_Γ_without_the_longitudinal_shift_in_cm⁻¹": 277}, "notes_on_the_results": {"notes": ["Optical vibrations at Γ in cm⁻¹, each with the element that has the largest share of its kinetic energy: 39 (62% Te), 40 (62% Te), 40 (64% Te), 48 (64% Te), 50 (71% Te), 54 (61% Te), 61 (64% Te), 63 (60% Te), 65 (60% Te), 73 (66% Te), 85 (54% Te), 89 (80% Te), 106 (94% Te), 112 (96% Te), 113 (92% Te), 138 (54% Te), 149 (58% Te), 155 (57% Ga), 162 (64% Ga), 164 (62% Ga), 166 (62% Ga), 168 (63% Ga), 172 (64% Ga), 173 (63% Ga), 176 (70% Ga), 191 (71% Ga), 200 (70% Ga), 204 (75% Ga), 206 (73% Ga), 210 (79% Ga), 259 (96% Ga), 269 (95% Ga), 277 (93% Ga). In a polar crystal these are the transverse frequencies.", "Each element's frequency in cm⁻¹, if one of its atoms moved in every primitive cell, all in step, with the other atoms held, as a root mean square over sites and directions: Ga 172 and Te 114. The root mean square of all the frequencies at Γ, with the three acoustic ones as zero, is 146 cm⁻¹."]}, "run_times": {"this_calculation": ["Our DFT code, PBE+D3 DFPT Γ-point phonons with their ground state, 2 runs (12 atoms): 4.8 min (60 k-points) and 20 min (288 k-points) on 16 vCPUs."]}}